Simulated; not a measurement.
{"material": "amorphous SiO₂/largely crystalline HfO₂ with an oxide layer of Tm, at 3.6×10¹⁴ cations/cm²", "family": "thinner and thicker dipole layers between amorphous silica and largely crystalline hafnia", "design": {"dopant": "Tm", "codopant": null, "share": 50, "cations": 4}, "added_cations_1e14_per_cm2": {"Tm": 3.63}, "method": "Learned potentials made this structure. NEP89 quenched the two films, and PET-MAD relaxed them, and then, with every mass set to 25 u, melted the middle of the stack at 5000 K, held it at 3200 K for 4.5 ps, cooled it to 1400 K in 9 ps and then to 100 K, and relaxed it. r²SCAN in our DFT code at 500 eV (PAW, Γ point, dipole correction) then relaxed it for up to 12 steps, towards 0.12 eV/Å. Atoms tagged 0 stayed where the potentials put them, and those tagged 2 moved as one body. The undoped stacks' and crystalline oxides' values were calculated beforehand in our DFT code, with the same PAW files. A threshold shift is the vacuum step of a blank, which is the same stack with a layer of HfO₂, less this stack's. The learned potential is poor for open 4f shells, so it melted Lu in place of Tm, and only the DFT relaxation tells the two apart. There Tm is trivalent, with its 4f electrons held in the core, so their levels are left out of the gap. The blank's layer has as many cations as this one. What HSE06 adds to the blank is taken from a blank with eight. No cell was tested for whether bonds still join the silica to the hafnia.", "check_against_measurements": "At this dose the method failed its check. With La, Al and Y, mean shifts from the blank were 0.165 V off, where predicting no shift gives 0.166, though the three came out in the measured order. From the stack with no layer, which wasn't the check's zero, they were 0.05 V off. The measured values were interpolated or scaled from other doses, and the other elements and quantities are unchecked at this one. No measured shift was compared for Tm.", "limits": "There is no silicon channel, gate metal or fixed charge, and the layer was put at the interface by hand. The potentials have no explicit long-range electrostatics. PET-MAD's energies favour large dipoles more than r²SCAN's do, so it probably exaggerates differences between layers. The slab's free faces can set its gap. The melt's height is fixed by an assumed volume for each oxide, which the added thickness mostly repeats.", "note": "This is one small glass. Its step scatters from glass to glass by 0.6 to 1.2 V, depending on the layer, so only the mean of many is a prediction. A state's shares are as our DFT code divides it among the atoms, and another division would give other shares.", "caution": "Some of these results are doubtful; see the notes after them.", "zero_of_the_shifts": "The blank only adds HfO₂ to HfO₂, which should shift nothing, yet its vacuum step lies 0.21 ± 0.05 V from that of the stack with no layer, for an unknown cause. So the zero of these shifts is unsure by about that much, and those from the blank were mostly more negative than the measured ones. This layer's mean shift is negative from the blank and positive from the stack with no layer, so the calculation doesn't show which way it moves a threshold.", "threshold_shift_of_all_cells_V": {"mean": -0.012, "standard_error": 0.068, "cells": 128, "mean_from_the_stack_with_no_layer": 0.201}, "r2SCAN": {"vacuum_step_hafnia_less_silica_eV": -1.536, "slab_gap_eV": 3.698, "highest_filled_state_shares": {"Si": 0.0, "O": 0.92, "Hf": 0.07, "Tm": 0.01}, "lowest_empty_state_shares": {"Si": 0.0, "O": 0.47, "Hf": 0.53, "Tm": 0.0}, "threshold_shift_V": 0.934, "largest_force_left_eV_per_angstrom": 0.045, "dopants": {"Tm": {"effective_coordination_number": 5.07, "oxygen_bond_angstrom": 2.197, "share_of_its_oxygens_on_Si": 0.4, "share_of_its_oxygens_on_Hf": 0.85}}, "Si_O_Si_bridges": 42, "oxygens_on_one_Si": 12, "O_O_bonds": 0}, "structure_from_the_learned_potentials": {"cell_angstrom": [10.5, 10.5, 28.0], "elements": "Si Si O O O O O Si O O Si O O O Si O O O Si O O Si Si O O O O Si O O O O Si O Si O Si O Si O O O O O Si O Si Si Si O O Si Si O O O O O O Si O O O O O Si O Si Si O Si O O O O Hf O Hf Hf Hf O O O O O O Hf Hf Hf O O O Hf Hf Hf O O O O O Hf O O O O Hf Hf O O Hf O Hf O O O Hf Hf O O O Hf Hf O O Hf O Hf Hf O Hf O Hf O O O O O O O O O O O O Tm Tm O O Tm Tm O O O O", "tags": "0001110101000000110010010001101100011110110111111000000001011011000101102221221221121121121221121121222211112222121212121211112221221111111122221111111111", "positions_angstrom": [[7.484, 8.54, 6.311], [7.099, 0.85, 6.3], [1.597, 6.34, 5.969], [1.887, 0.876, 16.908], [5.669, 5.408, 14.32], [9.006, 0.102, 11.744], [4.735, 9.194, 8.978], [2.372, 9.521, 11.513], [6.748, 2.186, 5.434], [1.076, 10.464, 11.176], [2.865, 2.581, 6.436], [6.34, 3.605, 7.544], [8.898, 7.745, 6.358], [1.711, 3.65, 6.0], [1.023, 4.974, 6.611], [5.766, 0.5, 7.2], [3.126, 4.907, 13.527], [7.89, 0.434, 14.232], [5.43, 6.338, 6.075], [4.28, 2.982, 5.796], [4.768, 6.023, 11.861], [6.027, 9.98, 8.45], [9.657, 0.68, 8.13], [10.084, 4.57, 10.0], [5.428, 6.012, 7.69], [2.886, 7.628, 7.926], [1.308, 4.886, 8.213], [2.11, 4.132, 14.515], [1.215, 6.362, 10.672], [9.919, 5.189, 6.419], [6.262, 0.217, 9.915], [9.951, 2.69, 11.605], [6.574, 5.019, 8.327], [10.076, 2.051, 8.924], [5.82, 3.424, 6.003], [1.717, 2.86, 10.243], [6.291, 0.343, 13.97], [8.304, 3.108, 13.686], [4.412, 5.94, 13.474], [6.456, 7.503, 5.645], [4.166, 1.679, 10.322], [0.203, 6.432, 13.114], [7.07, 8.876, 7.859], [3.933, 7.302, 14.225], [5.209, 4.66, 11.034], [6.421, 4.942, 9.93], [0.742, 7.356, 11.895], [5.088, 0.561, 11.058], [10.048, 9.85, 10.831], [3.097, 2.569, 8.036], [2.08, 8.963, 5.84], [1.762, 10.338, 6.67], [2.645, 7.499, 6.321], [8.332, 1.097, 7.32], [2.472, 10.2, 8.114], [7.482, 9.965, 5.5], [10.321, 6.966, 8.37], [2.496, 8.574, 10.221], [4.007, 6.961, 5.632], [0.513, 5.779, 9.332], [1.84, 8.389, 12.581], [2.395, 1.121, 5.916], [9.62, 10.023, 9.264], [3.958, 4.206, 10.064], [0.201, 0.15, 7.0], [9.241, 6.435, 7.248], [7.943, 5.784, 7.94], [0.101, 2.974, 10.154], [3.154, 8.936, 8.848], [3.845, 10.136, 11.715], [3.228, 2.828, 9.642], [5.884, 4.93, 5.347], [5.542, 4.191, 20.636], [5.544, 7.692, 20.63], [8.069, 0.698, 20.83], [5.766, 7.845, 18.407], [8.066, 7.696, 20.827], [4.285, 0.691, 22.214], [7.819, 5.742, 16.694], [9.535, 4.194, 22.226], [2.815, 7.688, 20.821], [6.922, 2.524, 19.06], [3.306, 10.008, 15.209], [0.295, 0.704, 20.632], [5.694, 3.593, 12.12], [6.592, 5.909, 18.778], [4.287, 4.189, 22.219], [9.717, 3.399, 18.982], [9.37, 1.376, 13.202], [5.575, 2.443, 22.593], [6.959, 9.333, 19.056], [0.291, 4.192, 20.642], [9.535, 7.695, 22.214], [6.256, 0.642, 18.28], [0.602, 0.711, 18.435], [3.136, 2.437, 22.648], [9.368, 7.203, 17.06], [9.366, 1.648, 18.329], [0.327, 9.446, 22.576], [2.963, 2.97, 15.251], [1.704, 9.442, 21.109], [0.293, 7.69, 20.632], [2.819, 0.695, 20.823], [3.136, 9.439, 22.634], [4.801, 2.014, 17.644], [0.323, 7.929, 18.327], [5.605, 3.932, 18.33], [1.427, 7.68, 16.617], [8.386, 5.95, 22.647], [9.539, 0.696, 22.217], [5.546, 0.702, 20.634], [1.699, 2.442, 21.122], [9.984, 8.569, 14.764], [5.575, 9.443, 22.581], [1.435, 6.214, 18.872], [6.951, 5.944, 21.119], [3.679, 1.373, 16.115], [8.067, 4.195, 20.839], [1.641, 5.269, 15.671], [3.137, 5.944, 22.645], [2.647, 5.922, 17.336], [6.954, 9.446, 21.118], [7.414, 0.473, 16.84], [6.52, 4.208, 16.59], [4.58, 8.552, 15.605], [0.323, 0.783, 14.273], [4.284, 7.689, 22.209], [1.699, 5.939, 21.121], [8.388, 9.445, 22.645], [10.49, 6.766, 15.233], [0.326, 5.946, 22.593], [6.951, 2.446, 21.124], [4.154, 7.221, 17.254], [5.405, 1.466, 14.792], [1.48, 9.424, 19.048], [1.145, 2.618, 19.013], [6.782, 7.639, 16.642], [0.745, 3.695, 13.825], [4.961, 9.653, 17.458], [6.064, 9.341, 14.549], [8.387, 2.444, 22.653], [5.575, 5.943, 22.586], [0.327, 2.441, 22.596], [2.816, 4.191, 20.836], [8.268, 9.321, 15.985], [6.276, 3.447, 14.134], [9.183, 4.681, 17.702], [5.989, 0.7, 12.402], [1.113, 9.858, 15.488], [9.64, 4.492, 12.876], [10.088, 8.264, 11.206], [8.855, 5.632, 14.95], [3.764, 4.539, 18.062], [10.153, 9.713, 17.272]]}, "structure_after_r2SCAN": {"cell_angstrom": [10.5, 10.5, 28.0], "elements": "Si Si O O O O O Si O O Si O O O Si O O O Si O O Si Si O O O O Si O O O O Si O Si O Si O Si O O O O O Si O Si Si Si O O Si Si O O O O O O Si O O O O O Si O Si Si O Si O O O O Hf O Hf Hf Hf O O O O O O Hf Hf Hf O O O Hf Hf Hf O O O O O Hf O O O O Hf Hf O O Hf O Hf O O O Hf Hf O O O Hf Hf O O Hf O Hf Hf O Hf O Hf O O O O O O O O O O O O Tm Tm O O Tm Tm O O O O", "tags": "0001110101000000110010010001101100011110110111111000000001011011000101102221221221121121121221121121222211112222121212121211112221221111111122221111111111", "positions_angstrom": [[7.484, 8.54, 6.311], [7.099, 0.85, 6.3], [1.597, 6.34, 5.969], [1.757, 0.876, 16.66], [5.51, 5.472, 14.226], [8.962, 0.081, 11.714], [4.735, 9.194, 8.978], [2.345, 9.582, 11.484], [6.748, 2.186, 5.434], [1.042, 10.495, 11.1], [2.865, 2.581, 6.436], [6.34, 3.605, 7.544], [8.898, 7.745, 6.358], [1.711, 3.65, 6.0], [1.023, 4.974, 6.611], [5.766, 0.5, 7.2], [2.988, 4.981, 13.303], [7.828, 0.48, 14.142], [5.43, 6.338, 6.075], [4.28, 2.982, 5.796], [4.731, 6.107, 11.737], [6.027, 9.98, 8.45], [9.657, 0.68, 8.13], [10.093, 4.607, 10.014], [5.428, 6.012, 7.69], [2.886, 7.628, 7.926], [1.308, 4.886, 8.213], [1.962, 4.179, 14.267], [1.269, 6.399, 10.625], [9.919, 5.189, 6.419], [6.243, 0.259, 9.879], [9.841, 2.68, 11.499], [6.574, 5.019, 8.327], [10.076, 2.051, 8.924], [5.82, 3.424, 6.003], [1.703, 2.9, 10.245], [6.237, 0.397, 13.857], [8.202, 3.164, 13.542], [4.29, 5.991, 13.321], [6.456, 7.503, 5.645], [4.149, 1.744, 10.286], [0.147, 6.436, 12.983], [7.07, 8.876, 7.859], [3.787, 7.36, 14.029], [5.156, 4.717, 10.965], [6.427, 4.953, 9.924], [0.738, 7.39, 11.823], [5.06, 0.623, 10.999], [10.016, 9.86, 10.795], [3.097, 2.569, 8.036], [2.08, 8.963, 5.84], [1.762, 10.338, 6.67], [2.645, 7.499, 6.321], [8.332, 1.097, 7.32], [2.472, 10.2, 8.114], [7.482, 9.965, 5.5], [10.321, 6.966, 8.37], [2.512, 8.591, 10.232], [4.007, 6.961, 5.632], [0.533, 5.799, 9.32], [1.768, 8.466, 12.558], [2.395, 1.121, 5.916], [9.58, 10.014, 9.236], [3.924, 4.277, 9.974], [0.201, 0.15, 7.0], [9.241, 6.435, 7.248], [7.943, 5.784, 7.94], [0.095, 2.992, 10.122], [3.154, 8.936, 8.848], [3.812, 10.216, 11.684], [3.205, 2.879, 9.62], [5.884, 4.93, 5.347], [5.325, 4.232, 20.35], [5.327, 7.732, 20.343], [7.853, 0.738, 20.544], [5.553, 7.884, 18.157], [7.85, 7.736, 20.541], [4.068, 0.732, 21.927], [7.61, 5.812, 16.434], [9.318, 4.234, 21.939], [2.598, 7.729, 20.534], [6.777, 2.569, 18.785], [3.202, 10.059, 14.938], [0.078, 0.745, 20.346], [5.582, 3.654, 12.067], [6.404, 5.953, 18.512], [4.07, 4.23, 21.933], [9.478, 3.43, 18.681], [9.288, 1.441, 13.107], [5.358, 2.484, 22.307], [6.761, 9.36, 18.789], [0.074, 4.232, 20.356], [9.319, 7.735, 21.928], [6.057, 0.678, 18.031], [0.429, 0.766, 18.134], [2.919, 2.478, 22.362], [9.134, 7.276, 16.833], [9.219, 1.723, 17.902], [0.11, 9.486, 22.29], [2.836, 3.011, 14.98], [1.487, 9.482, 20.823], [0.076, 7.731, 20.345], [2.602, 0.735, 20.537], [2.92, 9.48, 22.348], [4.607, 2.073, 17.415], [0.13, 7.972, 18.076], [5.42, 3.961, 18.07], [1.227, 7.692, 16.37], [8.169, 5.99, 22.361], [9.322, 0.736, 21.931], [5.329, 0.742, 20.348], [1.483, 2.482, 20.836], [9.835, 8.572, 14.523], [5.358, 9.483, 22.295], [1.258, 6.251, 18.612], [6.735, 5.984, 20.832], [3.517, 1.416, 15.863], [7.85, 4.235, 20.553], [1.473, 5.284, 15.438], [2.92, 5.985, 22.359], [2.468, 5.977, 17.076], [6.737, 9.486, 20.831], [7.224, 0.47, 16.625], [6.395, 4.203, 16.361], [4.47, 8.61, 15.374], [0.28, 0.851, 14.109], [4.067, 7.729, 21.922], [1.482, 5.979, 20.835], [8.171, 9.485, 22.359], [10.304, 6.776, 15.028], [0.109, 5.987, 22.307], [6.734, 2.486, 20.838], [3.941, 7.304, 17.023], [5.315, 1.489, 14.669], [1.284, 9.462, 18.778], [0.942, 2.661, 18.743], [6.551, 7.686, 16.381], [0.599, 3.748, 13.572], [4.759, 9.711, 17.226], [5.982, 9.374, 14.337], [8.171, 2.484, 22.366], [5.358, 5.983, 22.299], [0.11, 2.482, 22.31], [2.599, 4.231, 20.55], [8.125, 9.321, 15.768], [6.185, 3.493, 14.082], [9.02, 4.76, 17.427], [5.984, 0.809, 12.31], [1.012, 9.831, 15.226], [9.466, 4.559, 12.629], [10.077, 8.267, 11.12], [8.638, 5.697, 14.699], [3.6, 4.593, 17.757], [9.992, 9.739, 17.003]]}, "notes_on_the_results": {"known_limit": "Where our DFT code holds a lanthanide's 4f shell in the core, it uses pslibrary's PAW files with an added f projector. That projector was set by agreement with VASP, so a repeat in VASP isn't wholly independent. "}, "run_times": ["melt and quench of 2 cells with the learned potential PET-MAD, 64 runs (154 atoms): 1,906 to 5,126 s each on 4 vCPUs (AMD EPYC, Intel Xeon).", "r²SCAN relaxation in our DFT code, 128 runs (154 atoms): 114 to 823 s each on 16 vCPUs (AMD EPYC, Intel Xeon).", "HSE06 single point in our DFT code, 4 runs (154 atoms): 477 to 564 s each on 16 vCPUs (AMD EPYC)."]}